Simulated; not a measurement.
{"formula": "Cs2MoBr4Cl2", "space_group": "C2/m", "property": "magnetic ground state among collinear orders", "method": {"name": "r²SCAN+U+rVV10 (U = 2.7 eV on Mo)", "program": "dft", "known_error": "On oxides and halides with a U in our tests, it told rightly whether a magnet has a net moment or is an antiferromagnet in 158 of 184, missed measured ordered moments by 0.3 μB on average, and gave an order to 10 of 11 that really have none. Its competing phases and elements may have used any of our builds. Put on one zero, their energies agreed within 0.13 meV per atom in nine of ten, but about one magnetic run in fifty ended in another state."}, "notes": ["The moments are spins alone, and a site's is that within a sphere whose radius is about 0.4 of its atom's shortest bond. That holds only a third to three quarters of a 4d or 5d ion's spin."], "caution": "Some of these results are doubtful; see the notes after them.", "structure": {"cell": {"a": 12.675, "b": 7.463, "c": 6.116, "beta": 89.28}, "sites": [["Cs", "4i", 0.3335, 0, 0.2588], ["Mo", "2a", 0, 0, 0], ["Br", "8j", 0.0846, 0.2447, 0.2359], ["Cl", "4i", 0.1532, 0, 0.7709]], "relaxed_in": "r²SCAN+U+rVV10 (U = 2.7 eV on Mo)", "starting_structure": "a calculated one from the Alexandria database"}, "values": {"magnetic_order": "antiferromagnetic", "kind_of_order_is_decided_in_this_method": true, "net_moment_μB_per_formula_unit": 0.0, "site_moments_μB": {"Mo": [1.48, -1.48]}, "list_of_orders": [{"order": "the ground state's order (spins opposed in none of the Mo–Mo pairs at 6.12 Å and half at 7.35 Å)", "energy_meV_per_magnetic_atom": -1.1}, {"order": "parallel spins", "energy_meV_per_magnetic_atom": 0}, {"order": "spins opposed in all of the Mo–Mo pairs at 6.12 Å and half at 7.35 Å", "energy_meV_per_magnetic_atom": 0.7}, {"order": "spins opposed in none of the Mo–Mo pairs at 6.12 Å and all at 7.35 Å", "energy_meV_per_magnetic_atom": 1.1}]}, "ground_state": {"method": "r²SCAN+U+rVV10", "program": "dft", "energy_above_hull_meV_per_atom": 25}, "notes_on_the_results": {"notes": ["By their coarse meshes of k-points, the list's energies can be several meV off.", "Spins are parallel out to 6.12 Å, and opposed in half of the Mo–Mo pairs at 7.35 Å and in all at 7.46 Å. The spins form alternating (110) layers, 6.4 Å apart. With its spins parallel, the net moment is 2.00 μB per formula unit, which counts the spin outside the spheres too.", "This is the lowest state found from 11 collinear starts. The list's distances and energies, per Mo, are from rougher runs with fewer k-points, on the structure relaxed from parallel spins. With the full k-points, and relaxed only where that promised a gain, this state lies 1.1 meV per Mo below parallel spins. Relaxing this order promised next to no gain, so its structure is the one to which the parallel start relaxed. The list leaves out further states, from +2.0 up.", "The electrons with a U may settle in several states, and this is the lowest that a search found in this cell.", "The gap in r²SCAN+U+rVV10 may be too narrow, but a U on Mo or W can also open a gap in a crystal that is really a metal."]}}